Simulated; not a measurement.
{"formula": "Mg3HgS4", "space_group": "Pmn2_1", "property": "band gap's change with temperature", "method": {"name": "the non-adiabatic theory of Allen, Heine and Cardona, with r²SCAN's electrons and harmonic phonons from displaced atoms in a supercell, and a learned potential's thermal expansion", "program": "VASP 6.6.1, with our DFT code for the Born charges, the electronic permittivity and the expansion's effect on the gap; UPET 0.3.1 for the learned potentials; phonopy 4.13.0 to test the phonons; and our own scripts for the force constants, the longest polar waves, Fröhlich's estimate and the expansion", "known_error": "In our tests on tetrahedral group IV, III–V and II–VI semiconductors, 12 slopes near 300 K were typically 12% off measurement, mostly too gentle, and 15 zero-point shifts 40% off (most against the values in Miglio et al., arXiv:2011.12765), mostly too large in size, but other crystals may err far more: in LiH the method missed nearly all of the gap's measured fall from 0 to 300 K."}, "notes": ["Each shift, and each change of the cell, is from the static crystal, whose atoms are at rest. A band edge's shift is positive upward in energy. The edges' wave vectors are the ground state's, and a real or warm crystal may order its valleys otherwise. Excitons, spin–orbit coupling and the phonons' anharmonicity are left out.", "The thermal expansion is by the quasi-harmonic approximation to first order, in the learned potential PET-OMAD, on a structure that the potential relaxed and DFT didn't. Its strains are put on the cell that is given, and DFT gives their effect on the gap.", "Such potentials' expansions are typically 10 to 20% off measurement, and sometimes far more, and they often err on which axis expands more.", "The phonons were calculated in one supercell, of 64 atoms and with one wave vector for its electrons, and interpolated to a mesh of 10×10×12, with a correction for longer polar waves.", "A broadening of the levels by 20 meV leaves the polar phonons' part of the slope unsure by about 20%, and usually too steep.", "The interpolation has the atoms' dipoles but not their quadrupoles, which overstates the piezoelectric coupling to sound, and can steepen the gap's fall by a few hundredths of a meV/K.", "With Hg, spin–orbit coupling can change an edge and its shift.", "The real gap of some compounds of Hg widens with warming. If this is such a crystal, even the slope's sign may be wrong. After our tests, and with our DFT code, this method gave PbTe +0.03 meV/K in all and −0.08 at a fixed lattice, against a measured +0.3 to +0.5 (quoted in arXiv:1809.02643).", "Fröhlich's binding, αħω, is what the field of the polar phonons alone would give a carrier at its band edge, and is only for comparison. Its mass is the square of the mean of √m over directions and over the edge's bands, a polar phonon's energy from the edge.", "The gap at 300 K is the ground state's gap without spin–orbit coupling plus the shift, so it has that gap's error.", "The remaining notes are on the crystal's structure and ground state.", "The gap in r²SCAN is typically 20 to 30% too narrow, by our tests."], "caution": "Some of these results are doubtful; see the notes after them.", "values": {"slope_at_300_K_meV_per_K": -0.79, "zero_point_shift_meV": -198, "shift_at_300_K_meV": -334, "change_from_0_to_300_K_meV": -136, "band_gap_at_300_K_in_r²SCAN_eV": 2.33, "by_vibrations_at_a_fixed_lattice": {"slope_at_300_K_meV_per_K": -0.73, "zero_point_shift_meV": -181, "shift_at_300_K_meV": -329}, "by_thermal_expansion": {"slope_at_300_K_meV_per_K": -0.06, "zero_point_shift_meV": -17, "shift_at_300_K_meV": -5}, "valence_edge_at_a_fixed_lattice": {"at": "Γ", "slope_at_300_K_meV_per_K": 0.4, "zero_point_shift_meV": 108, "shift_at_300_K_meV": 189}, "conduction_edge_at_a_fixed_lattice": {"at": "Γ", "slope_at_300_K_meV_per_K": -0.33, "zero_point_shift_meV": -73, "shift_at_300_K_meV": -140}, "frohlich_coupling": {"hole": 2.7, "electron": 1.1}, "frohlich_binding_meV": {"hole": 96, "electron": 41}, "frohlich_mass_m_e": {"hole": 1.6, "electron": 0.3}, "mean_electronic_permittivity": 4.5, "mean_static_permittivity": 8.3, "mean_polar_phonon_meV": 36, "mean_phonon_meV": 28, "rms_displacement_along_one_axis_pm": {"Mg": {"0 K": 6.0, "300 K": 11.6}, "S": {"0 K": 5.4, "300 K": 10.9}, "Hg": {"0 K": 4.4, "300 K": 14.7}}, "volume_change_in_a_learned_potential_percent": {"0 K": 0.57, "300 K": 0.48}, "axes_change_at_300_K_in_a_learned_potential_percent": {"a": 0.45, "b": 0.3, "c": -0.27}}, "structure": {"cell": {"a": 8.114, "b": 7.025, "c": 6.585}, "sites": [["Mg", "2a", 0, 0.1684, 0], ["Mg", "4b", 0.2501, 0.6662, 0.0005], ["Hg", "2a", 0, 0.8333, 0.4975], ["S", "2a", 0, 0.1791, 0.6277], ["S", "2a", 0, 0.8351, 0.1064], ["S", "4b", 0.2413, 0.3389, 0.1282]], "relaxed_in": "r²SCAN", "starting_structure": "a calculated one from the Alexandria database"}, "ground_state": {"method": "r²SCAN", "program": "our DFT code", "energy_above_hull_meV_per_atom": 29, "band_gap_eV": 2.67, "band_gap_with_spin_orbit_eV": 2.66, "magnetic_order": "none"}, "notes_on_the_results": {"notes": ["A second learned potential, PET-MAD, gives its own expansion, likewise of a structure that it relaxed, which moves the gap by −19 meV at 0 K and −22 meV at 300 K, with a slope of −0.042 meV/K.", "Halving that mesh moves the shifts at 0 and 300 K by 23 and 1 meV, and the slope by 0.11 meV/K, so they are rough.", "In VASP's runs for the vibrations, the gap between the wave vectors of the ground state's edges is 2.65 eV before any shift."]}, "run_times": {"this_property": ["Our DFT code, r²SCAN single point, 8 runs (16 atoms): from 11 s (48 k-points) to 32 s (120 k-points) on 4 vCPUs (AMD EPYC), summing to 3.6 min.", "Our DFT code, r²SCAN DFPT permittivity and Born charges with their ground state (16 atoms, 48 k-points, further k-points of its own for the field's response): 29 s on 16 vCPUs (AMD EPYC).", "The learned potential PET-OMAD, relaxation, and quasi-harmonic phonons in supercells (16-atom unit cell): 4.1 min on 4 vCPUs (AMD EPYC).", "Our DFT code, r²SCAN single point with band energies, 7 runs (16 atoms, 36 k-points, bands at 30 k-points): 24 to 29 s each on 4 vCPUs (AMD EPYC), summing to 3.1 min.", "The learned potential PET-MAD, relaxation, and quasi-harmonic phonons in supercells (16-atom unit cell): 3.2 min on 4 vCPUs (AMD EPYC)."]}}